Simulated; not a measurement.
{"formula": "HgIF", "space_group": "P2_1/m", "property": "Bader charges", "method": {"name": "r²SCAN+rVV10, with Bader's analysis of the density", "program": "our DFT code", "known_error": "In our tests on over 100 crystals, our DFT code's and VASP's mean charges of an element differed by 0.01 e in the median, and by about 0.3 e at most, in perchlorates, where our DFT code's match a calculation with all the electrons."}, "notes": ["A Bader charge is not an oxidation state: in a salt it's usually smaller, and in an alloy it also counts how the atoms share the space.", "Our own script averages the atoms' charges, and gives any maximum of the density on a bond between two like atoms of a non-metal or metalloid to those atoms.", "The values leave out spin–orbit coupling.", "The remaining notes are on the crystal's structure and ground state.", "The gap of a halide in r²SCAN+rVV10 is typically 25 to 35% too narrow, by our tests.", "With spin–orbit coupling a gap in r²SCAN+rVV10 is usually too narrow, so it needn't be nearer the real one than the gap without."], "structure": {"cell": {"a": 4.113, "b": 4.132, "c": 9.128, "beta": 99.05}, "sites": [["Hg", "2e", 0.1874, 0.25, 0.3513], ["I", "2e", 0.6669, 0.25, 0.8362], ["F", "2e", 0.7628, 0.25, 0.4773]], "relaxed_in": "r²SCAN+rVV10", "starting_structure": "a calculated one from the Alexandria database"}, "values": {"mean_charges_e": {"Hg": 0.9, "I": -0.19, "F": -0.71}, "mean_basin_volumes_Å3": {"Hg": 21.6, "I": 41.9, "F": 13.1}}, "ground_state": {"method": "r²SCAN+rVV10", "program": "our DFT code", "energy_above_hull_meV_per_atom": 16, "magnetic_order": "none"}, "notes_on_the_results": {"notes": ["The remaining notes are on the crystal's structure and ground state.", "The crystal's relaxation began in space group P-1 with 6 atoms in the primitive cell, and ended within 0.03 Å of the higher symmetry of space group P2_1/m."]}, "run_times": {"this_property": ["Our DFT code, r²SCAN+rVV10 single point with Bader charges (6 atoms, 252 k-points): 16 s on 16 vCPUs (Intel Xeon)."]}}